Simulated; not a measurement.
{"formula": "Na", "space_group": "Im-3m", "property": "surface energy and work function", "of": {"face": "(1 0 0)", "termination": "Na, with Na at 2.11 Å beneath it as cut"}, "method": {"name": "r²SCAN on a slab", "program": "dft", "known_error": "In our r²SCAN tests, work functions were 0.2 eV too low on average and up to 0.7 (37 faces of 16 crystals), and five elements' mean surface energies within 21% of measurement; compounds' are untested."}, "notes": ["The surface stress is rough: in our test on one face of a metal, it went from 0.8 to 1.9 N/m with the mesh and the thickness.", "The cut breaks 22.4 Na–Na (3.66 Å) bonds per nm², for the two new faces together.", "The slab is bare and stoichiometric. A learned potential (PET-OMat) chose its cut and starting positions, from which r²SCAN relaxed it. A reconstruction may have been missed, and no other thickness was tried."], "caution": "Some of these results are doubtful; see the notes after them.", "structure": {"cell": {"a": 4.224}, "sites": [["Na", "2a", 0, 0, 0]], "relaxed_in": "r²SCAN", "starting_structure": "a measured one from the Crystallography Open Database", "slab": {"atoms": 7, "thickness_A": 14.8, "surface_cell": {"a": 4.22, "b": 4.22, "gamma": 90.0}}}, "values": {"surface_energy_J_per_m2": 0.24, "work_function_eV": 2.66, "tensile_surface_stress_averaged_over_directions_N_per_m": 0.3, "outer_atoms_move_out_from_slab_middle_A": {"Na": 0.0}}, "measured": ["The measured work function is 2.75 eV, on a polycrystal (quoted by Sheekhoon et al., arXiv:2602.15426, 2026).", "The measured mean surface energy is 0.234 J/m², estimated from the liquid's surface energy at the melting point (quoted by Seymour et al., ChemSusChem, 2023).", "A measured value depends on the face, and on how clean and flat the surface was.", "Measured on Na (Im-3m): mean surface energy 0.28 J/m².", "Measured on Na (bcc, Im-3m): mean surface energy 0.273 J/m² (polycrystal, ultrasonic measurement).", "Measured on Na (bcc, Im-3m): work function 2.75 eV.", "Measured on Na (Im-3m): work function 2.75 eV.", "Measured on Na (Im-3m): work function 2.75 eV (very pure sample)."], "ground_state": {"method": "r²SCAN", "program": "dft", "energy_above_hull_meV_per_atom": 0, "magnetic_order": "none"}, "notes_on_the_results": {"notes": ["The atoms of so soft a crystal can stay where the learned potential left them, with forces under the limit, so the outer atoms' moves are unsure.", "Another cut of this face gives 0.28 J/m²."]}, "run_times": {"this_property": ["The learned potential PET-OMat, first guess at the structure, which DFT may not use (1 atom): 8 s on 4 vCPUs (AMD EPYC).", "The learned potential PET-OMat, screening and relaxations of candidate slabs, 3 runs (at most 112 atoms): from 21 s (1 face) to 44 s (7 faces) on 16 vCPUs (AMD EPYC), summing to 87 s.", "r²SCAN relaxation in a fixed cell, 2 runs (cell with vacuum, 2 steps): 11 s (5 atoms, 100 k-points) and 16 s (7 atoms, 81 k-points) on 4 vCPUs (AMD EPYC).", "r²SCAN relaxation in a fixed cell, 3 runs (cell with vacuum): from 11 s (14 atoms, 45 k-points, 2 steps) to 41 s (18 atoms, 40 k-points, 5 steps) on 16 vCPUs (AMD EPYC), summing to 63 s.", "r²SCAN single point, 6 runs: from 14 s (1 atom, 4,950 k-points) to 49 s (1 atom, 5,700 k-points) on 4 vCPUs (AMD EPYC), summing to 2.8 min.", "r²SCAN single point, 4 runs: from 12 s (9 atoms, 150 k-points, cell with vacuum) to 27 s (18 atoms, 75 k-points, cell with vacuum) on 16 vCPUs (AMD EPYC), summing to 76 s.", "Together these used 74 vCPU-minutes.", "These runs were for 5 cuts of its faces together."]}}